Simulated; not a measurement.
{"formula": "Ce4ThO10", "space_group": "I4/m", "property": "relaxed structure and formation energy", "method": {"name": "r²SCAN", "program": "our DFT code", "known_error": "On oxides and halides in our tests, it missed measured formation enthalpies by 0.07 eV per atom and volumes by 1% on average. Its competing phases and elements may have used any of our builds. Put on one zero, their energies agreed within 0.13 meV per atom in nine of ten, but about one magnetic run in fifty ended in another state."}, "notes": ["A learned potential took the relaxation's first steps, and DFT finished it. No distortion of lower symmetry was looked for, except any that an order of spins or orbitals brings, so the crystal may be unstable against one.", "The values with spin–orbit coupling rest on a further run, with no atom moved. All the others leave it out. In our tests on ThN and ThTe, the coupling raised the formation energy by 0.01 eV per atom in our DFT code, but by 0.06 and 0.03 in VASP.", "The hull is built from a list of measured and predicted phases of these elements, in the same method. Most of those were relaxed by a learned potential and then loosely by DFT, which in a few left the potential's cell as it was.", "In our tests the cohesive energies of Th to Cm missed by up to 1 eV per atom.", "A label such as O1 counts that element's sites, in the structure's order.", "The formation energy is relative to fcc Ce, fcc Th and O₂ molecules.", "Thorium has no stable isotope, so this crystal is radioactive.", "The gap in r²SCAN is typically 20 to 30% too narrow, by our tests.", "With spin–orbit coupling a gap in r²SCAN is usually too narrow, so it needn't be nearer the real one than the gap without."], "values": {"formation_energy_eV_per_atom": -3.808, "energy_above_hull_meV_per_atom": 5, "cohesive_energy_eV_per_atom": 7.16, "band_gap_eV": 2.19, "gap_is_direct": true, "least_direct_gap_eV": 2.19, "density_g_per_cm3": 7.72, "volume_Å3_per_atom": 13.66, "magnetic_order": "none", "formation_energy_with_spin_orbit_eV_per_atom": -3.813, "band_gap_with_spin_orbit_eV": 2.07, "least_direct_gap_with_spin_orbit_eV": 2.07, "dimensions_of_bonding": 3, "is_polar": false, "nearest_neighbours_Å": {"Ce–O": 2.36, "Th–O": 2.4}, "neighbours": {"Ce": "8 O (6 at 2.36 and 2 at 2.38 Å) [CeO₈ cube]", "Th": "8 O at 2.40 Å [ThO₈ cube]", "O1": "4 Ce at 2.36 Å", "O2": "3 Ce (2 at 2.36 and 1 at 2.38 Å) and 1 Th at 2.40 Å"}, "shortest_distances_of_other_pairs_Å": {"Ce–Ce": 3.85, "Ce–Th": 3.87}, "lowest_mixture_of_other_formulas": [{"formula": "CeO2", "space_group": "Fm-3m", "share_of_atoms": 0.8, "formation_energy_eV_per_atom": -3.718, "structure_is_from": "the Materials Project"}, {"formula": "ThO2", "space_group": "Fm-3m", "share_of_atoms": 0.2, "formation_energy_eV_per_atom": -4.194, "structure_is_from": "the Materials Project"}], "energy_above_that_mixture_meV_per_atom": 5}, "structure": {"cell": {"a": 8.652, "c": 5.472}, "sites": [["Ce", "8h", 0.1987, 0.4005, 0], ["Th", "2a", 0, 0, 0], ["O", "4d", 0, 0.5, 0.25], ["O", "16i", 0.1004, 0.2027, 0.2527]], "relaxed_in": "r²SCAN", "before_relaxation": {"source": "a calculated one from the Alexandria database", "space_group": "I4/m", "cell": {"a": 8.69, "c": 5.496}, "sites": [["Ce", "8h", 0.1988, 0.4005, 0], ["Th", "2a", 0, 0, 0], ["O", "4d", 0, 0.5, 0.25], ["O", "16i", 0.1004, 0.2024, 0.2524]]}}, "notes_on_the_results": {"notes": ["Through its 8 O, Ce shares edges with 9 Ce and 3 Th. Through its 8 O, Th shares edges with 12 Ce.", "Another structure of this formula, one from the Materials Project in space group C2/m, is level with the crystal, and has nearly the same volume.", "No moments survive from a start with parallel spins.", "The band gap is direct, at a point near k = (0.25, 0.17, 0.5). The valence bands are as high at a point near k = (0.04, 0.44, 0), to within 0.01 eV. The conduction bands are as low at the zone-boundary point k = (0.5, 0.5, 0), to within 0.01 eV. Here k is in the reciprocal axes of the conventional cell."]}, "run_times": {"relaxation_and_ground_state": ["The learned potential PET-MAD, first guess at the structure, which DFT may not use (15 atoms): 10 s on 4 vCPUs (AMD EPYC).", "Our DFT code, r²SCAN single point, 3 runs (15 atoms): from 5 s (32 k-points) to 11 s (180 k-points) on 4 vCPUs (Intel Xeon), summing to 26 s.", "Our DFT code, r²SCAN relaxation (15 atoms, 45 k-points, 5 steps): 12 s on 4 vCPUs (Intel Xeon).", "Our DFT code, r²SCAN single point with band energies, 3 runs (15 atoms, 45 k-points): from 7 s (bands at 13 k-points) to 11 s (bands at 39 k-points) on 4 vCPUs (Intel Xeon), summing to 28 s.", "Our DFT code, r²SCAN+SOC single point with band energies, 2 runs (15 atoms, 32 k-points): 10 s (bands at 11 k-points) and 52 s (with a search for the band edges over many further k-points) on 16 vCPUs (Intel Xeon).", "Together these used 22 vCPU-minutes."]}}